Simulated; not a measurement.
{"formula": "LaPd", "space_group": "Cmcm", "property": "electric field gradients and quadrupole couplings", "method": {"name": "r²SCAN", "program": "dft", "known_error": "In our tests on 74 crystals, 83 quadrupole couplings of various elements lay typically 10% from the measured ones, and within 25% four times in five, though small ones can be far off."}, "notes": ["The gradients are for atoms at rest. Vzz is the tensor's principal value of largest size. A coupling is the size of eQVzz/h, for the isotope's tabulated quadrupole moment Q (Stone, IAEA, INDC(NDS)-0833, 2021)."], "caution": "Some of these results are doubtful; see the notes after them.", "structure": {"cell": {"a": 3.97, "b": 11.091, "c": 4.653}, "sites": [["La", "4c", 0, 0.1345, 0.25], ["Pd", "4c", 0, 0.4121, 0.25]], "relaxed_in": "r²SCAN", "starting_structure": "a calculated one from the Materials Project"}, "values": {"sites": {"La": {"Vzz_1e21_V_per_m2": -2.97, "asymmetry": 0.77, "Vzz_axis": "along c", "isotope": "139La", "quadrupole_coupling_size_MHz": 14.8, "highest_NQR_line_MHz": 2.98}, "Pd": {"Vzz_1e21_V_per_m2": null}}}, "ground_state": {"method": "r²SCAN", "program": "dft", "energy_above_hull_meV_per_atom": 0, "magnetic_order": "none"}, "notes_on_the_results": {"notes": ["In 10²¹ V/m², Vzz comes out as +4.67 (asymmetry 0.97) at Pd. That isn't given as a value, since it's what is left of large parts that cancel, on which our codes have disagreed.", "Where the asymmetry is near 1, Vzz's sign and axis say little."]}, "run_times": {"this_property": ["r²SCAN single point with electric field gradients, 2 runs (4 atoms): 9 s (3,900 k-points) and 33 s (9,600 k-points) on 16 vCPUs."]}}